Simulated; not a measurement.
{"formula": "LaY3O6", "space_group": "C2", "property": "point defect", "of": {"defect": "Y on La's site", "site": ["La", "2a", 0, 0, 0]}, "method": {"name": "r²SCAN supercell at one k-point, searched from several starting structures in PBEsol, corrected for its size, and set against HSE06's band edges", "program": "VASP 6.6.1, with our DFT code for the band edges and the permittivity, and pydefect 0.10.1 for the correction"}, "notes": ["O₂ is taken as no richer than at 1000 K and 1 bar, and all else is at 0 K.", "An electron that might trap itself beside it wasn't sought. Only the nearest neighbours are listed, so longer bonds may be left out. HSE06 often makes so wide a gap too narrow, by a few tenths of an eV or, in the widest, by over 2 eV, so levels may lie further from one edge or both than is given, and one just inside the true gap may be missed. The edges' error also passes into the formation energies of charged states, and of those with a shallow or localised carrier.", "The remaining notes are on the crystal's structure and ground state.", "The gap in r²SCAN is typically 20 to 30% too narrow, by our tests."], "caution": "Some of these results are doubtful; see the notes after them.", "values": {"host_band_gap_eV": 5.19, "stable_charges": [0], "further_charges_may_be_stable": true, "transition_levels": [], "formation_energy_with_fermi_level_at_valence_band_top_eV": {"0": -0.14}, "formation_energy_with_fermi_level_in_mid_gap_eV": -0.14, "growth_for_these_energies": {"favours_the_defect": "most", "chemical_potentials_from_elements_at_0_K_eV": {"Y": -0.47, "La": 0.0}, "in_equilibrium_with": ["the phases into which the crystal would decompose, in its place", "solid La₂O₃ from the Materials Project", "solid Y₂O₃ from the Materials Project"]}}, "structure": {"cell": {"a": 15.293, "b": 10.789, "c": 10.785, "beta": 134.85}, "sites": [["La", "2a", 0, 0, 0], ["La", "2a", 0, 0.4939, 0], ["La", "4c", 0.03, 0.7764, 0.2831], ["Y", "2b", 0, 0.0609, 0.5], ["Y", "2b", 0, 0.5543, 0.5], ["Y", "4c", 0.0344, 0.2758, 0.7812], ["Y", "4c", 0.2415, 0.2789, 0.7386], ["Y", "4c", 0.2485, 0.5261, 0.9667], ["Y", "4c", 0.2487, 0.0262, 0.5339], ["Y", "4c", 0.2497, 0.2742, 0.249], ["O", "4c", 0.1056, 0.4049, 0.7045], ["O", "4c", 0.114, 0.1517, 0.0087], ["O", "4c", 0.1152, 0.1755, 0.4747], ["O", "4c", 0.1156, 0.9096, 0.5266], ["O", "4c", 0.1232, 0.3699, 0.2684], ["O", "4c", 0.1227, 0.6482, 0.2189], ["O", "4c", 0.123, 0.6698, 0.7568], ["O", "4c", 0.1317, 0.8761, 0.993], ["O", "4c", 0.1519, 0.1361, 0.7811], ["O", "4c", 0.1534, 0.6302, 0.5256], ["O", "4c", 0.1565, 0.4112, 0.0219], ["O", "4c", 0.1591, 0.9171, 0.2917]], "relaxed_in": "r²SCAN", "starting_structure": "a guess, made by putting other elements into another crystal's structure, and relaxing or resizing it with learned potentials"}, "ground_state": {"method": "r²SCAN", "program": "our DFT code", "energy_above_hull_meV_per_atom": 22, "magnetic_order": "none"}, "notes_on_the_results": {"notes": ["Its formation energy is below zero at every Fermi level, so either the crystal takes up this defect in bulk, or a competing phase that would limit it isn't listed.", "Charges from +2 to −2 were calculated, in a supercell of 80 atoms whose images lie 10.8 Å apart. There, at one mean-value k-point, away from Γ, VASP relaxed 19 defect structures with PBEsol, and then, with r²SCAN, the best at each charge that the defect held. A relaxation stops, often at its first step in the second functional, once it is predicted to gain under 4 meV more in the first or 8 meV in the second, and that gain is counted. One that runs out of steps may have up to 50 meV left. The size correction (after Kumagai and Oba) uses a static permittivity of 14.0 to 14.2 by axis. Of three sites it is on the one that is lowest at a charge of 0, by 0.03 and 0.03 eV in PBEsol. Its other charges were started only there, and on another site its levels may differ.", "Aligned by the mean electrostatic potential, HSE06's valence-band top lies 0.72 eV below r²SCAN's, and its conduction-band bottom 0.29 eV above r²SCAN's, whose gap is 4.18 eV with the supercell's settings. Unless it is said below, a deep level stays put while those edges move, so its depth changes by that edge's shift.", "At a charge of 0, it has 6 O at 2.26 to 2.36 Å, where La had 6 O at 2.34 to 2.46 Å. At a charge of −1, with one unpaired electron and 77% of the atoms' spin on two Y and two La, it has 6 O at 2.24 to 2.36 Å, where La had 6 O at 2.34 to 2.46 Å. At a charge of +1 the defect has the localised hole. It is shared by two O, which close from 3.08 to 2.80 Å and hold 54% and 25% of its orbital.", "At a charge of +2 it or the atoms near it can rearrange, but the best such structure that was found misses being stable by 0.14 eV where it comes nearest: it has 6 O at 2.14 to 2.30 Å, where La had 6 O at 2.34 to 2.46 Å, and lies 0.3 Å off the site, and one O atom has moved 1.1 Å off its site, and two O have formed a bond of 1.55 Å.", "These energies put the crystal 22 meV per atom above its competing phases of other formulas, which is within the functional's error, so it is taken as level with them, which narrows the chemical potentials' range or fixes them.", "The following capture's numbers are only for information, and aren't settled, since the energy of one of its two charges isn't. At a charge of +1 the defect can capture an electron from the conduction-band bottom, which frees 4.62 eV. The atoms then move, by 2.3 amu^½ Å in mass-weighted distance, and give 0.93 eV to phonons, so the emission peaks at 3.69 eV. Of that relaxation, 0.30 eV is the correction for the cell's size, mostly for the ions' polarisation beyond it. The motion and its forces are only those within the cell. By the forces that set off that motion, the phonons' mean energy is 48 meV, and so the Huang–Rhys factor is 19. That makes the band 0.50 eV wide at half its height in the cold, and 0.58 eV at 300 K. The two states' parabolas cross 3.7 eV up, which is the classical barrier to capture without light. Any error in HSE06's gap passes into these energies.", "Much of the conduction-band bottom lies on La, whose 4f levels r²SCAN misplaces, so the defect's levels are less sure than usual.", "At a charge of −1, but for the move of the conduction-band bottom to HSE06's, electrons are bound hardly more deeply than in the perfect crystal, if at all, and may lie on the host. So that charge isn't counted. A hole traps itself beside it by 0.57 eV, and in the perfect crystal by 0.58 eV, so the defect hardly binds it, and the energy and levels at a charge of +1 aren't counted. Whether a charge more negative than 0 is stable isn't known, since that turns on an energy that this method can't give.", "These numbers aren't settled, and are only for information. With the Fermi level at the valence-band top, the formation energy came out at −0.57 eV at a charge of +2, −0.71 eV at +1 and 4.79 eV at −1. A localised carrier's energy is from an orbital of the distorted cell without it, and moves with its band edge from r²SCAN to HSE06. Counted from the valence-band top, the runs put the level (+1/0) at 0.57 eV and the level (0/−1) at 4.93 eV."], "on_the_method": {"known_error": "This sort of defect wasn't checked systematically, but donors' levels deeper than 0.1 eV were 0.4 eV from measured ones on average, and anion vacancies' 0.6 eV; formation energies were 0.5 eV off for Schottky and Frenkel pairs, nearly all in halides, and a like calculation of neutral oxygen vacancies was 0.8 eV off."}}, "run_times": {"this_property": ["Our DFT code, r²SCAN single point (40 atoms, 24 k-points): 25 s on 16 vCPUs (Intel Xeon).", "Our DFT code, HSE06 single point with band energies (40 atoms, 2×2×2 k-mesh, bands at 1 k-point): 6.3 min on 16 vCPUs (Intel Xeon).", "Our DFT code, r²SCAN single point with band energies (40 atoms, 3×3×3 k-mesh, bands at 4 k-points): 33 s on 16 vCPUs (Intel Xeon).", "Our DFT code, r²SCAN DFPT Γ-point phonons, permittivity and Born charges with their ground state (40 atoms, 24 k-points, further k-points of its own for the field's response): 4.6 min on 16 vCPUs (AMD EPYC).", "pydefect, finite-size charge corrections, 21 runs: 2 to 6 s each on 4 vCPUs, summing to 67 s.", "Its runs, timed or not, include those on the perfect crystal, and any on an element, but not those behind its hull of competing phases."]}}